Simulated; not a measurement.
{"formula": "Sr4Zn3In", "space_group": "Pmm2", "property": "orbital make-up of the electronic states", "method": {"name": "r²SCAN, with Löwdin's projections of the states", "program": "our DFT code", "known_error": "In our tests on 61 crystals, our DFT code and VASP agreed within 0.05 eV on a centre and 1 point on a share nine times in ten, but another choice of orbitals often changes a share by 10 to 60% of itself, and typically moves a centre by 0.1 eV, or by 0.3 for an early metal's d and 0.7 for a metal's p."}, "notes": ["Our DFT code projects the states on free atoms' orbitals, made orthogonal by Löwdin's method, and our own script averages over energy, so counts and shares are approximate.", "A shell's centre is the mean energy of the middle 80% of its filled states, over all its element's atoms, and its marks are the means around their 10% and 90% points. Its count includes its share of the bonds, so a formally empty shell has one too.", "In our tests against measurement (in arXiv:1505.05245 and arXiv:2007.11150), r²SCAN put the d states of Zn and Cd 1.6 to 3.2 eV too high.", "Energies are from the Fermi level, and states are counted down to −17 eV. A shell may have gaps between its marks, so its centre is a mean and needn't be a level. Weight in a distant band can pull a mark far out, and the centre too.", "Densities of states are of both spins, and are converged to about 5%, except beside narrow peaks and in dips. Those at the Fermi level are averaged over about 0.1 eV, so beside a steep edge they take in its tail.", "The rest of the states lies in shells that aren't named, such as most elements' outer s, or in no orbital, as between the atoms. Most metals' empty p shells aren't projected on, so their neighbours' counts and shares take in part of that weight.", "The empty d shell of Sr is projected on for the shares, and not for the counts.", "The d shell of Sr is wide enough to take in part of the neighbours' states, so its weight at the Fermi level can be too high.", "These states are calculated without spin–orbit coupling, which would split In 5p."], "structure": {"cell": {"a": 4.77, "b": 4.614, "c": 11.829}, "sites": [["Sr", "1a", 0, 0, 0], ["Sr", "1b", 0, 0.5, 0.4957], ["Sr", "1c", 0.5, 0, 0.7042], ["Sr", "1d", 0.5, 0.5, 0.2158], ["Zn", "1a", 0, 0, 0.3042], ["Zn", "1b", 0, 0.5, 0.7917], ["Zn", "1c", 0.5, 0, 0.4065], ["In", "1d", 0.5, 0.5, 0.9162]], "relaxed_in": "r²SCAN", "starting_structure": "a calculated one from the Alexandria database"}, "values": {"filled_shells": {"Zn 3d": {"electrons_per_atom": 10.0, "centre_eV": -7.25, "lower_mark_eV": -7.5, "upper_mark_eV": -7.1}, "In 5s": {"electrons_per_atom": 1.7, "centre_eV": -5.24, "lower_mark_eV": -6.9, "upper_mark_eV": -2.4}, "In 5p": {"electrons_per_atom": 3.4, "centre_eV": -1.32, "lower_mark_eV": -3.8, "upper_mark_eV": -0.2}}, "states_at_the_fermi_level_per_eV_per_atom": 0.84, "mean_states_per_eV_per_atom_in_ranges_from_the_fermi_level": {"−1.5 to 0 eV": 0.59, "−0.3 to 0 eV": 0.86, "0 to 0.3 eV": 0.8, "0 to 1.5 eV": 0.79}, "shares_at_the_fermi_level_percent": {"Sr 4d": 53, "In 5p": 15, "the rest": 31}, "states_at_the_fermi_level_per_eV_per_atom_of_its_element": {"Sr 4d": 0.9, "Zn 3d": 0.006, "In 5s": 0.024, "In 5p": 0.98}}, "ground_state": {"method": "r²SCAN", "program": "our DFT code", "energy_above_hull_meV_per_atom": 39, "magnetic_order": "none"}, "notes_on_the_results": {"notes": ["Within 1.5 eV of the Fermi level the density of states, per eV and atom and averaged over about 0.1 eV, is highest (0.93) at +1.05 eV. Within 1.5 eV of the Fermi level it is lowest (0.41) at −1.40 eV."]}, "run_times": {"this_property": ["Our DFT code, r²SCAN single point with density of states, 2 runs (8 atoms, 192 k-points, 1,176-point k-mesh for the density of states): 58 to 67 s each on 16 vCPUs (AMD EPYC).", "Of these, the runs added for the analysis of the shells (methods run: r²SCAN) used 18 vCPU-minutes.", "Of these, the runs added for the analysis of the Fermi level (methods run: r²SCAN) used 15 vCPU-minutes.", "A calculation may also rest on runs that weren't added for it."]}}